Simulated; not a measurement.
{"series": "on bare Rh(111): AlMe₃ monomer loses one Me after another, the first as it arrives from the gas", "what_changes": "the number of ligands already lost", "about": "These values are gathered from the members' own records, and the series may have further members that aren't given here. A pair of members is compared in the methods that have both. The methods disagree on it if two put it in opposite orders, each by more than any stated margin, and it's otherwise too close to tell if one is within that margin. Signs are counted likewise. A percentage is null where the mean size is within the margin. Agreement between methods doesn't show that they're right.", "quantities": [{"quantity": "the barrier from the lowest earlier minimum on the surface to the saddle, in eV", "methods_and_checks": [{"for": ["0"], "about": "Plane-wave PAW DFT on slabs in the DFT code, with no zero-point terms. A learned potential proposed the structures, r²SCAN+rVV10 converged them, and any other method is a single point on those. This sort of step missed our check against measurements. Against 10 barriers from the gas to the dissociation of H₂, CH₄ and NH₃ on elemental metals, derived from experiments, r²SCAN+rVV10 was off by 0.34 eV on average (55% of their mean size), and too low in 9. Of 24 differences over 0.3 eV between those cases, r²SCAN+rVV10 had the right sign in 24, and was off by 0.26 eV (35%) on average. Most of the references are for a rigid face, where ours relaxes. That of H₂ on Ru is on the way in from the gas, where ours is a later saddle. No precursor was checked. RPBE has no dispersion term, so can put a state that dispersion binds, as it does a large adsorbed molecule, far too high. The methods' agreement is therefore also counted without it."}, {"for": ["1"], "about": "Plane-wave PAW DFT on slabs in the DFT code, with no zero-point terms. A learned potential proposed the structures, r²SCAN+rVV10 converged them, and any other method is a single point on those. This sort of step hasn't been checked against measurements. Where 17 of our saddles' energies from the gas were set against experiments, mostly for small molecules on silicon and metals, r²SCAN+rVV10 was off by 0.38 eV on average (70% of their mean size), and too low in 16. On the same structures the error was 0.30 eV (55%) in rev-vdW-DF2, 0.28 eV (51%) in RPBE. The methods' agreement is therefore also counted without them."}], "members": [{"member": "0", "note": "Its own record lists a doubt.", "r²SCAN+rVV10": 0.01, "rev-vdW-DF2": 0.0, "RPBE": 0.03}, {"member": "1", "note": "Its own record lists a doubt. It counts from a metastable form of the surface, which other members may not.", "r²SCAN+rVV10": 0.01, "rev-vdW-DF2": 0.01, "RPBE": 0.04}], "agreement": {"margin": 0.03, "rev-vdW-DF2 against r²SCAN+rVV10": {"on_each_member's_sign": {"agree": 0, "disagree": 0, "too_close_to_tell": 2}, "on_each_pair's_order": {"agree": 0, "disagree": 0, "too_close_to_tell": 1}, "mean_difference": -0.005, "mean_absolute_difference_as_percent_of_the_mean_size": null, "mean_absolute_difference_in_changes_between_members_as_percent_of_their_mean_size": null}, "RPBE against r²SCAN+rVV10": {"on_each_member's_sign": {"agree": 0, "disagree": 0, "too_close_to_tell": 2}, "on_each_pair's_order": {"agree": 0, "disagree": 0, "too_close_to_tell": 1}, "mean_difference": 0.025, "mean_absolute_difference_as_percent_of_the_mean_size": null, "mean_absolute_difference_in_changes_between_members_as_percent_of_their_mean_size": null}}}, {"quantity": "the largest rise on the whole way from the reactants to the products, any desorption included, in eV", "methods_and_checks": [{"for": ["0"], "about": "Plane-wave PAW DFT on slabs in the DFT code, with no zero-point terms. A learned potential proposed the structures, r²SCAN+rVV10 converged them, and any other method is a single point on those. This sort of step missed our check against measurements. Against 10 barriers from the gas to the dissociation of H₂, CH₄ and NH₃ on elemental metals, derived from experiments, r²SCAN+rVV10 was off by 0.34 eV on average (55% of their mean size), and too low in 9. Of 24 differences over 0.3 eV between those cases, r²SCAN+rVV10 had the right sign in 24, and was off by 0.26 eV (35%) on average. Most of the references are for a rigid face, where ours relaxes. That of H₂ on Ru is on the way in from the gas, where ours is a later saddle. No precursor was checked. RPBE has no dispersion term, so can put a state that dispersion binds, as it does a large adsorbed molecule, far too high. The methods' agreement is therefore also counted without it."}, {"for": ["1"], "about": "Plane-wave PAW DFT on slabs in the DFT code, with no zero-point terms. A learned potential proposed the structures, r²SCAN+rVV10 converged them, and any other method is a single point on those. This sort of step hasn't been checked against measurements. Where 17 of our saddles' energies from the gas were set against experiments, mostly for small molecules on silicon and metals, r²SCAN+rVV10 was off by 0.38 eV on average (70% of their mean size), and too low in 16. On the same structures the error was 0.30 eV (55%) in rev-vdW-DF2, 0.28 eV (51%) in RPBE. The methods' agreement is therefore also counted without them."}], "members": [{"member": "0", "note": "Its own record lists a doubt.", "r²SCAN+rVV10": 0.01, "rev-vdW-DF2": 0.0, "RPBE": 0.03}, {"member": "1", "note": "Its own record lists a doubt. It counts from a metastable form of the surface, which other members may not.", "r²SCAN+rVV10": 0.01, "rev-vdW-DF2": 0.01, "RPBE": 0.04}], "agreement": {"margin": 0.03, "rev-vdW-DF2 against r²SCAN+rVV10": {"on_each_member's_sign": {"agree": 0, "disagree": 0, "too_close_to_tell": 2}, "on_each_pair's_order": {"agree": 0, "disagree": 0, "too_close_to_tell": 1}, "mean_difference": -0.005, "mean_absolute_difference_as_percent_of_the_mean_size": null, "mean_absolute_difference_in_changes_between_members_as_percent_of_their_mean_size": null}, "RPBE against r²SCAN+rVV10": {"on_each_member's_sign": {"agree": 0, "disagree": 0, "too_close_to_tell": 2}, "on_each_pair's_order": {"agree": 0, "disagree": 0, "too_close_to_tell": 1}, "mean_difference": 0.025, "mean_absolute_difference_as_percent_of_the_mean_size": null, "mean_absolute_difference_in_changes_between_members_as_percent_of_their_mean_size": null}}}, {"quantity": "the reaction energy, in eV", "methods_and_checks": [{"for": ["0"], "about": "Plane-wave PAW DFT on slabs in the DFT code, with no zero-point terms. A learned potential proposed the structures, r²SCAN+rVV10 converged them, and any other method is a single point on those. This sort of step missed our check against measurements. Against 10 barriers from the gas to the dissociation of H₂, CH₄ and NH₃ on elemental metals, derived from experiments, r²SCAN+rVV10 was off by 0.34 eV on average (55% of their mean size), and too low in 9. Of 24 differences over 0.3 eV between those cases, r²SCAN+rVV10 had the right sign in 24, and was off by 0.26 eV (35%) on average. Most of the references are for a rigid face, where ours relaxes. That of H₂ on Ru is on the way in from the gas, where ours is a later saddle. No precursor was checked. RPBE has no dispersion term, so can put a state that dispersion binds, as it does a large adsorbed molecule, far too high. The methods' agreement is therefore also counted without it."}, {"for": ["1"], "about": "Plane-wave PAW DFT on slabs in the DFT code, with no zero-point terms. A learned potential proposed the structures, r²SCAN+rVV10 converged them, and any other method is a single point on those. This sort of step hasn't been checked against measurements. Where 17 of our saddles' energies from the gas were set against experiments, mostly for small molecules on silicon and metals, r²SCAN+rVV10 was off by 0.38 eV on average (70% of their mean size), and too low in 16. On the same structures the error was 0.30 eV (55%) in rev-vdW-DF2, 0.28 eV (51%) in RPBE. The methods' agreement is therefore also counted without them."}], "members": [{"member": "0", "note": "Its own record lists a doubt.", "r²SCAN+rVV10": -2.62, "rev-vdW-DF2": -2.23, "RPBE": -0.77}, {"member": "1", "note": "Its own record lists a doubt. It counts from a metastable form of the surface, which other members may not.", "r²SCAN+rVV10": -0.28, "rev-vdW-DF2": -0.31, "RPBE": -0.13}], "agreement": {"margin": 0.03, "rev-vdW-DF2 against r²SCAN+rVV10": {"on_each_member's_sign": {"agree": 2, "disagree": 0}, "on_each_pair's_order": {"agree": 1, "disagree": 0}, "mean_difference": 0.18, "mean_absolute_difference_as_percent_of_the_mean_size": 14.5, "mean_absolute_difference_in_changes_between_members_as_percent_of_their_mean_size": 17.9}, "RPBE against r²SCAN+rVV10": {"on_each_member's_sign": {"agree": 2, "disagree": 0}, "on_each_pair's_order": {"agree": 1, "disagree": 0}, "mean_difference": 1.0, "mean_absolute_difference_as_percent_of_the_mean_size": 69.0, "mean_absolute_difference_in_changes_between_members_as_percent_of_their_mean_size": 72.6}}}]}